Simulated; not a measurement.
{"formula": "Ag2SeO3", "space_group": "P2_1/c", "property": "orbital make-up of the electronic states", "method": {"name": "r²SCAN, with Löwdin's projections of the states", "program": "our DFT code", "known_error": "In our tests on 61 crystals, our DFT code and VASP agreed within 0.05 eV on a centre and 1 point on a share nine times in ten, but another choice of orbitals often changes a share by 10 to 60% of itself, and typically moves a centre by 0.1 eV, or by 0.3 for an early metal's d and 0.7 for a metal's p."}, "notes": ["Our DFT code projects the states on free atoms' orbitals, made orthogonal by Löwdin's method, and our own script averages over energy, so counts and shares are approximate.", "A shell's centre is the mean energy of the middle 80% of its filled states, over all its element's atoms, and its marks are the means around their 10% and 90% points. Its count includes its share of the bonds, so a formally empty shell has one too.", "What a shell has below the lowest energy that is counted, as in the 2s bands of N, O and F, is left out, so its count can be short.", "Energies are from the valence-band top, and states are counted down to −12 eV. A shell may have gaps between its marks, so its centre is a mean and needn't be a level. Weight in a distant band can pull a mark far out, and the centre too.", "The shares of the highest filled and the lowest empty state are means over any states that are degenerate with them. Those within 0.3 eV can differ, since a flatter band nearby can outweigh that state.", "These states are calculated without spin–orbit coupling, which would split Se 4p.", "The remaining notes are on the crystal's structure and ground state.", "r²SCAN puts Cu's and Ag's filled d levels too high, so such a compound's gap is typically 0.8 to 1.5 eV too narrow, and can close."], "caution": "Some of these results are doubtful; see the notes after them.", "structure": {"cell": {"a": 4.821, "b": 10.358, "c": 6.986, "beta": 89.7}, "sites": [["Ag", "4e", 0.2293, 0.0848, 0.1271], ["Ag", "4e", 0.2217, 0.7492, 0.0965], ["Se", "4e", 0.2515, 0.0924, 0.6578], ["O", "4e", 0.1034, 0.6064, 0.8557], ["O", "4e", 0.2739, 0.5347, 0.313], ["O", "4e", 0.3124, 0.2186, 0.812]], "relaxed_in": "r²SCAN", "starting_structure": "a calculated one from the Materials Project"}, "values": {"filled_shells": {"Ag 4d": {"electrons_per_atom": 9.9, "centre_eV": -1.78, "lower_mark_eV": -3.4, "upper_mark_eV": -0.7}, "Se 4p": {"electrons_per_atom": 2.2, "centre_eV": -5.42, "lower_mark_eV": -7.1, "upper_mark_eV": -1.7}, "O 2p": {"electrons_per_atom": 4.9, "centre_eV": -3.59, "lower_mark_eV": -6.6, "upper_mark_eV": -0.7}}, "shares_within_0.3_eV_of_the_valence_band_top_percent": {"Ag 4d": 52, "O 2p": 45, "Se 4p": 1, "the rest": 2}, "shares_within_0.3_eV_of_the_conduction_band_bottom_percent": {"O 2p": 16, "Se 4p": 9, "Ag 4d": 3, "the rest": 72}, "shares_of_the_highest_filled_state_percent": {"Ag 4d": 50, "O 2p": 48, "the rest": 2}, "shares_of_the_lowest_empty_state_percent": {"O 2p": 14, "Se 4p": 10, "Ag 4d": 3, "the rest": 73}}, "ground_state": {"method": "r²SCAN", "program": "our DFT code", "energy_above_hull_meV_per_atom": 0, "magnetic_order": "none"}, "notes_on_the_results": {"notes": ["The rest of the states lies in shells that aren't named, such as most elements' outer s, or in no orbital, as between the atoms. At the conduction-band bottom it is so large that the named shells are a poor description. Most metals' empty p shells aren't projected on, so their neighbours' counts and shares take in part of that weight."]}, "run_times": {"this_property": ["Our DFT code, r²SCAN single point with density of states (24 atoms, 60 k-points, 576-point k-mesh for the density of states): 61 s on 16 vCPUs (AMD EPYC)."]}}